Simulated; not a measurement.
{"material": "Hf0.5Zr0.5O2 with Ti on 6.25% of the cation sites, as a (001) film at -2% biaxial strain", "series": ["Hf0.5Zr0.5O2 with 2 X on cation sites, in a cell of 32 formula units, as a (001) film at -2% strain: the element X changes", "Hf0.5Zr0.5O2 with 2 Ti on cation sites, in a cell of 32 formula units, as a (001) film: the strain changes", "Fluorite oxides with 2 Ti on cation sites, in a cell of 32 formula units, as a (001) film at -2% strain: the host changes", "Hf0.5Zr0.5O2 with n Ti on cation sites, in a cell of 32 formula units, as a (001) film at -2% strain: the number n changes"], "method": "Plane-wave PAW DFT in our DFT code, with static nuclei, in a neutral periodic cell of 32 formula units, Hf15Zr15Ti2O64. Structures were searched with the learned potential PET-MAD, which also proposed the steps, and relaxed on r²SCAN+rVV10's forces at the k-point (¼, ¼, ¼). Values in r²SCAN, PBEsol and LDA are each relaxed again in that functional, on its own lattice, and HSE06's are single points on the r²SCAN+rVV10 structures. Energies, gaps and charges are taken on four k-points that include Γ, after a search for lower electronic states, which also tries spin in the main method, and in the others if the gap is narrow. A gap is between the last filled and the first empty level there, a defect's included. The smooth cutoff is centred at 570 eV, or 510 eV in HSE06. The film is a bulk cell with no surfaces, whose plane is held at this strain from the same composition's stress-free polar phase (positive is tensile). It can stretch and shear out of that plane. The polar phase's long axis is a, its polar and spacer layers alternate along b, and its polar axis is c. Space groups are those of the pure oxides. Each phase was tested for a plateau by relaxing its atoms further, towards 0.001 eV/Å, and then its cell if they moved, and any fall of over 0.5 meV per formula unit was kept. The cations are in one fixed quasi-random arrangement. Coordinations are Hoppe's effective ones, with their weighted bond lengths. The search for the tetragonal phase leans against forms in which Hf and Zr lose their eighth bond, and of two searches for a sevenfold phase, one that keeps it whole is preferred to one that half collapses. Each rival phase is clamped to the same plane, in the lowest of the orientations that fit it best. The polar phase has the film's named orientation, and is listed again in its own lowest one, which is the fair match for its rivals. Lattices are in the first one's axes. The orientations that are tried follow the pure phase's shape and symmetry, so with dopants or vacancies an untried one can lie lower. The other methods keep the main one's orientations, which needn't be their lowest, as the functionals differ in how far they favour a denser one. A phase that wasn't found may last in an orientation that fits less well. Two cells' levels are lined up by the mean electrostatic potential at their O atoms. There is no vibrational, surface or interface energy.", "known_errors": ["The checks against measurements give mean differences, for r²SCAN+rVV10 unless another method is named. Our marks were set beforehand. A value's is in brackets, and changes between compositions or stresses have to be within 50% of their size, with 80% going the right way.", "The polar phase's lattice constants, against measured ones of HfO2 with Ce, Y or Zr and of ZrO2: 0.6% off on 16 values (mark 1%). This met our marks.", "The HSE06 gap, against a film of Hf0.5Zr0.5O2: 6% too high on 1 value (mark 10%). This met our marks.", "The tetragonal phase's energy over the monoclinic's at 0 K, against the heats of that change in hot HfO2 and ZrO2: 28% too high on 2 values (mark 30%); the change is 98% off. This missed our marks.", "Whether the dopants with which one lab found a high remanent polarisation (Y, La, Sr, Ba, Nd, Sm and Er) favour polar over monoclinic HfO2, at 6.25%, more than those with a low one (Al, Ga, In, Mg, Co and Ni): 42 of 42 pairs go the right way. This met our marks. The order within either group wasn't tested.", "Which way HfO2's phases move with more Y, Sr, Ba, Mg or Ce, against experiment: 5 of 6 go the right way. This met our marks. The wrong one is Mg's.", "Other dopants weren't checked, nor the effects of vacancies or strain.", "VASP's r²SCAN+rVV10 differs by 6% on 23 energies (of 36 meV per formula unit on average).", "In undoped crystals, on 33 energies (of 47 meV per formula unit on average), the differences from the RPA are 6% for r²SCAN+rVV10, 33% for r²SCAN, 13% for PBEsol, 35% for LDA and 50% for HSE06.", "A doped cell's stress-free phases are searched twice, the second time harder. So a lower form may remain.", "Another quasi-random arrangement of the dopants changed 84 energies between phases by 24% on average, and 28 meV per formula unit at most."], "doubts": ["Some of these results are doubtful; see the notes after them."], "energy_over_the_polar_phase_meV_per_formula_unit": {"monoclinic (P2₁/c)": {"r²SCAN+rVV10": -35.7, "r²SCAN": -50.6, "PBEsol": -51.4, "LDA": -39.2, "HSE06": -58.0, "methods_agree_on_the_sign": "yes"}, "antipolar orthorhombic (Pbca)": {"r²SCAN+rVV10": -40.3, "r²SCAN": -31.2, "PBEsol": -37.0, "LDA": -42.7, "HSE06": -36.9, "methods_agree_on_the_sign": "yes"}, "tetragonal (P4₂/nmc)": {"r²SCAN+rVV10": 43.3, "r²SCAN": 40.4, "PBEsol": 39.5, "LDA": 28.0, "HSE06": 37.6, "methods_agree_on_the_sign": "yes"}, "non-polar orthorhombic (Pbcn)": {"r²SCAN+rVV10": 27.4, "r²SCAN": -10.0, "PBEsol": 29.4, "HSE06": -41.6, "methods_agree_on_the_sign": "no among these, but there is no value in LDA"}, "best-oriented polar": {"r²SCAN+rVV10": -20.4, "r²SCAN": -16.6, "PBEsol": -19.8, "LDA": -22.6, "HSE06": -24.9, "methods_agree_on_the_sign": "yes"}}, "lowest_of_these": {"r²SCAN+rVV10": "antipolar", "r²SCAN": "monoclinic", "PBEsol": "monoclinic", "LDA": "antipolar", "HSE06": "monoclinic"}, "changes": {"from": "Hf0.5Zr0.5O2 with Ti on 6.25% of the cation sites, as a (001) film at 0% biaxial strain", "the monoclinic (P2₁/c) phase's energy over that of the polar phase in the film's named orientation, in meV per formula unit": {"r²SCAN+rVV10": 1.0, "r²SCAN": -1.9, "PBEsol": 2.2, "LDA": 4.2, "HSE06": -0.8, "methods_agree_on_the_sign": "too close to tell"}, "the antipolar orthorhombic (Pbca) phase's energy over that of the polar phase in the film's named orientation, in meV per formula unit": {"r²SCAN+rVV10": -28.1, "r²SCAN": -25.0, "PBEsol": -26.8, "LDA": -29.4, "HSE06": -33.5, "methods_agree_on_the_sign": "yes"}, "the tetragonal (P4₂/nmc) phase's energy over that of the polar phase in the film's named orientation, in meV per formula unit": {"r²SCAN+rVV10": 1.8, "r²SCAN": 1.9, "PBEsol": -0.6, "LDA": -10.7, "HSE06": 1.5, "methods_agree_on_the_sign": "too close to tell"}, "the non-polar orthorhombic (Pbcn) phase's energy over that of the polar phase in the film's named orientation, in meV per formula unit": {"r²SCAN+rVV10": -54.8, "r²SCAN": -56.8, "PBEsol": -51.3, "HSE06": -56.4, "methods_agree_on_the_sign": "yes among these, but there is no value in LDA", "note": "The other case's record lists a doubt on this."}, "the best-oriented polar phase's energy over that of the polar phase in the film's named orientation, in meV per formula unit": {"r²SCAN+rVV10": -20.4, "r²SCAN": -16.6, "PBEsol": -19.8, "LDA": -22.6, "HSE06": -24.9, "methods_agree_on_the_sign": "yes"}, "the polar phase's gap, in eV": {"r²SCAN+rVV10": 0.05, "r²SCAN": 0.03, "PBEsol": 0.04, "LDA": 0.03, "HSE06": 0.07, "methods_agree_on_the_sign": "too close to tell"}, "the polar phase's last filled and first empty levels, in eV": {"HSE06": [0.03, 0.1]}}, "phases": {"polar orthorhombic (Pca2₁)": {"search": "PET-MAD relaxed 17 starts, of which 17 kept this phase, and r²SCAN+rVV10 refined 1.", "r²SCAN+rVV10": {"a_b_c_A": [5.138, 4.918, 5.114], "angles_deg": [90.1, 90.0, 90.0], "volume_per_cation_site_A3": 32.31, "by_element": {"Ti": {"coordination": 6.3, "bond_A": 2.02, "bader_charge_e": 2.36}, "Hf": {"coordination": 6.8, "bond_A": 2.115, "bader_charge_e": 2.72}, "Zr": {"coordination": 6.8, "bond_A": 2.127, "bader_charge_e": 2.69}, "O": {"coordination": 3.4, "bond_A": 2.111, "bader_charge_e": -1.34}}, "mean_anion_shifts_from_fluorite_A": {"tetragonal_along_a": 0.344, "polar_along_c": 0.304, "antipolar_along_c": 0.303}, "mean_stress_in_the_plane_GPa": -9.9, "rms_shift_from_the_pure_phase_A": 0.06}, "r²SCAN": {"a_b_c_A": [5.16, 4.93, 5.125], "angles_deg": [90.1, 90.0, 90.0]}, "PBEsol": {"a_b_c_A": [5.129, 4.914, 5.109], "angles_deg": [90.2, 90.0, 90.0]}, "LDA": {"a_b_c_A": [5.082, 4.876, 5.07], "angles_deg": [90.2, 90.0, 90.0]}, "gap_eV": {"r²SCAN+rVV10": 3.45, "r²SCAN": 3.43, "PBEsol": 3.06, "LDA": 3.07, "HSE06": 4.74}}, "monoclinic (P2₁/c)": {"search": "PET-MAD relaxed 20 starts, of which 20 kept this phase, and r²SCAN+rVV10 refined 4.", "r²SCAN+rVV10": {"a_b_c_A": [5.138, 4.918, 5.328], "angles_deg": [97.9, 90.0, 90.0], "volume_per_cation_site_A3": 33.34, "by_element": {"Ti": {"coordination": 5.9, "bond_A": 2.0, "bader_charge_e": 2.35}, "Hf": {"coordination": 6.7, "bond_A": 2.109, "bader_charge_e": 2.71}, "Zr": {"coordination": 6.6, "bond_A": 2.119, "bader_charge_e": 2.68}, "O": {"coordination": 3.4, "bond_A": 2.106, "bader_charge_e": -1.34}}, "mean_stress_in_the_plane_GPa": -9.4}, "r²SCAN": {"a_b_c_A": [5.16, 4.93, 5.357], "angles_deg": [98.0, 90.0, 90.0]}, "PBEsol": {"a_b_c_A": [5.129, 4.914, 5.339], "angles_deg": [98.3, 90.0, 90.0]}, "LDA": {"a_b_c_A": [5.082, 4.876, 5.289], "angles_deg": [98.3, 90.0, 90.0]}, "gap_eV": {"r²SCAN+rVV10": 3.55, "r²SCAN": 3.52, "PBEsol": 3.11, "LDA": 3.13, "HSE06": 4.81}, "last_filled_and_first_empty_levels'_shifts_from_the_polar_phase_eV": {"HSE06": [-0.08, -0.01]}}, "antipolar orthorhombic (Pbca)": {"search": "PET-MAD relaxed 18 starts, of which 18 kept this phase, and r²SCAN+rVV10 refined 1.", "r²SCAN+rVV10": {"a_b_c_A": [5.138, 4.918, 5.225], "volume_per_cation_site_A3": 33.01, "by_element": {"Ti": {"coordination": 6.3, "bond_A": 2.041, "bader_charge_e": 2.35}, "Hf": {"coordination": 6.8, "bond_A": 2.134, "bader_charge_e": 2.73}, "Zr": {"coordination": 6.8, "bond_A": 2.146, "bader_charge_e": 2.69}, "O": {"coordination": 3.4, "bond_A": 2.129, "bader_charge_e": -1.34}}, "mean_stress_in_the_plane_GPa": 0.9}, "r²SCAN": {"a_b_c_A": [5.16, 4.93, 5.234], "angles_deg": [90.0, 89.9, 90.0]}, "PBEsol": {"a_b_c_A": [5.129, 4.914, 5.219], "angles_deg": [90.0, 89.9, 90.0]}, "LDA": {"a_b_c_A": [5.082, 4.876, 5.18]}, "gap_eV": {"r²SCAN+rVV10": 3.39, "r²SCAN": 3.37, "PBEsol": 3.01, "LDA": 3.04, "HSE06": 4.66}, "last_filled_and_first_empty_levels'_shifts_from_the_polar_phase_eV": {"HSE06": [-0.14, -0.22]}}, "tetragonal (P4₂/nmc)": {"search": "PET-MAD relaxed 26 starts, of which 25 kept this phase, and r²SCAN+rVV10 refined 3.", "r²SCAN+rVV10": {"a_b_c_A": [5.138, 4.918, 5.104], "angles_deg": [90.4, 89.9, 90.0], "volume_per_cation_site_A3": 32.24, "by_element": {"Ti": {"coordination": 4.3, "bond_A": 1.893, "bader_charge_e": 2.33}, "Hf": {"coordination": 6.8, "bond_A": 2.129, "bader_charge_e": 2.74}, "Zr": {"coordination": 6.8, "bond_A": 2.139, "bader_charge_e": 2.7}, "O": {"coordination": 3.3, "bond_A": 2.117, "bader_charge_e": -1.35}}, "mean_stress_in_the_plane_GPa": -9.1, "rms_shift_from_the_pure_phase_A": 0.11, "share_of_Hf_and_Zr_with_eight_bonds_of_those_that_vacancies_allow": 1}, "r²SCAN": {"a_b_c_A": [5.16, 4.93, 5.167], "angles_deg": [91.9, 89.5, 90.0]}, "PBEsol": {"a_b_c_A": [5.129, 4.914, 5.097], "angles_deg": [90.4, 89.9, 90.0]}, "LDA": {"a_b_c_A": [5.082, 4.876, 5.054], "angles_deg": [90.3, 89.9, 90.0]}, "gap_eV": {"r²SCAN+rVV10": 3.83, "r²SCAN": 3.68, "PBEsol": 3.4, "LDA": 3.36, "HSE06": 5.11}, "last_filled_and_first_empty_levels'_shifts_from_the_polar_phase_eV": {"HSE06": [-0.11, 0.27]}}, "non-polar orthorhombic (Pbcn)": {"search": "PET-MAD relaxed 17 starts, of which 17 kept this phase, and r²SCAN+rVV10 refined 1.", "r²SCAN+rVV10": {"a_b_c_A": [5.138, 4.918, 5.688], "volume_per_cation_site_A3": 35.93, "by_element": {"Ti": {"coordination": 5.6, "bond_A": 1.961, "bader_charge_e": 2.38}, "Hf": {"coordination": 5.8, "bond_A": 2.074, "bader_charge_e": 2.73}, "Zr": {"coordination": 5.8, "bond_A": 2.09, "bader_charge_e": 2.7}, "O": {"coordination": 2.9, "bond_A": 2.072, "bader_charge_e": -1.35}}, "mean_stress_in_the_plane_GPa": -2.1}, "r²SCAN": {"a_b_c_A": [5.16, 4.93, 5.722]}, "PBEsol": {"a_b_c_A": [5.129, 4.914, 5.696]}, "gap_eV": {"r²SCAN+rVV10": 3.98, "r²SCAN": 3.98, "PBEsol": 3.58, "HSE06": 5.29}, "last_filled_and_first_empty_levels'_shifts_from_the_polar_phase_eV": {"HSE06": [-0.41, 0.14]}}, "best-oriented polar": {"search": "PET-MAD relaxed 18 starts, of which 18 kept this phase, and r²SCAN+rVV10 refined 1.", "r²SCAN+rVV10": {"a_b_c_A": [5.138, 4.918, 5.259], "volume_per_cation_site_A3": 33.22, "by_element": {"Ti": {"coordination": 5.8, "bond_A": 2.01, "bader_charge_e": 2.35}, "Hf": {"coordination": 6.7, "bond_A": 2.129, "bader_charge_e": 2.73}, "Zr": {"coordination": 6.7, "bond_A": 2.142, "bader_charge_e": 2.69}, "O": {"coordination": 3.4, "bond_A": 2.124, "bader_charge_e": -1.34}}, "mean_stress_in_the_plane_GPa": -0.3}, "r²SCAN": {"a_b_c_A": [5.16, 4.93, 5.281]}, "PBEsol": {"a_b_c_A": [5.129, 4.914, 5.249]}, "LDA": {"a_b_c_A": [5.082, 4.876, 5.201]}, "gap_eV": {"r²SCAN+rVV10": 3.42, "r²SCAN": 3.41, "PBEsol": 3.03, "LDA": 3.05, "HSE06": 4.7}, "last_filled_and_first_empty_levels'_shifts_from_the_polar_phase_eV": {"HSE06": [-0.05, -0.08]}}}, "r²SCAN+rVV10_structure_of_the_polar_phase": {"cell_A": [[10.276, 0.0, 0.0], [0.0, 9.837, 0.0], [-0.004, -0.026, 10.227]], "fractional_positions": {"Ti": "0.0183 0.0070 0.9997; 0.2317 0.5072 0.2507", "Hf": "0.0172 0.0105 0.4996; 0.9832 0.2386 0.7503; 0.0178 0.5090 0.4980; 0.9867 0.7408 0.2510; 0.2661 0.2419 0.4999; 0.2656 0.7372 0.4963; 0.4837 0.2435 0.2532; 0.4832 0.2411 0.7503; 0.5162 0.5104 0.0003; 0.5163 0.5096 0.4994; 0.4816 0.7369 0.2492; 0.7334 0.0116 0.7505; 0.7691 0.2377 0.9986; 0.7667 0.2398 0.5000; 0.7664 0.7440 0.0031", "Zr": "0.9856 0.2396 0.2482; 0.0169 0.5104 0.0022; 0.9838 0.7422 0.7492; 0.2323 0.0099 0.2480; 0.2324 0.0091 0.7515; 0.2632 0.2416 0.0000; 0.2331 0.5100 0.7486; 0.2653 0.7403 0.0021; 0.5154 0.0114 0.0015; 0.5149 0.0094 0.4994; 0.4835 0.7406 0.7493; 0.7347 0.0094 0.2483; 0.7348 0.5092 0.2497; 0.7344 0.5094 0.7520; 0.7664 0.7406 0.4998", "O": "0.1297 0.1470 0.1244; 0.1197 0.1474 0.3764; 0.1303 0.1486 0.6258; 0.1136 0.1440 0.8789; 0.0695 0.4160 0.1887; 0.1875 0.4141 0.4287; 0.0639 0.4118 0.6808; 0.1845 0.4130 0.9314; 0.1358 0.6427 0.1309; 0.1210 0.6451 0.3735; 0.1298 0.6484 0.6237; 0.1180 0.6501 0.8773; 0.0624 0.9128 0.1763; 0.1843 0.9110 0.4314; 0.0627 0.9144 0.6817; 0.1805 0.9176 0.9402; 0.3809 0.1109 0.1273; 0.3682 0.1038 0.3753; 0.3799 0.1035 0.6259; 0.3678 0.1051 0.8759; 0.3111 0.3491 0.1922; 0.4376 0.3349 0.4379; 0.3137 0.3370 0.6834; 0.4350 0.3382 0.9344; 0.3791 0.6009 0.1254; 0.3654 0.5971 0.3694; 0.3798 0.6025 0.6216; 0.3694 0.6027 0.8749; 0.3159 0.8387 0.1835; 0.4354 0.8333 0.4334; 0.3116 0.8362 0.6826; 0.4326 0.8398 0.9329; 0.6321 0.1498 0.1255; 0.6195 0.1491 0.3747; 0.6301 0.1488 0.6253; 0.6197 0.1489 0.8748; 0.5638 0.4139 0.1843; 0.6859 0.4130 0.4345; 0.5628 0.4143 0.6847; 0.6862 0.4130 0.9365; 0.6305 0.6486 0.1248; 0.6179 0.6469 0.3747; 0.6305 0.6467 0.6250; 0.6189 0.6490 0.8772; 0.5628 0.9127 0.1849; 0.6864 0.9147 0.4359; 0.5634 0.9147 0.6853; 0.6855 0.9144 0.9345; 0.8857 0.0982 0.1186; 0.8704 0.1027 0.3739; 0.8799 0.1016 0.6239; 0.8710 0.1016 0.8745; 0.8172 0.3364 0.1806; 0.9351 0.3368 0.4345; 0.8133 0.3351 0.6846; 0.9350 0.3401 0.9306; 0.8828 0.6052 0.1263; 0.8711 0.6023 0.3754; 0.8817 0.6019 0.6254; 0.8689 0.6108 0.8780; 0.8128 0.8337 0.1884; 0.9372 0.8373 0.4334; 0.8131 0.8372 0.6870; 0.9378 0.8503 0.9416"}}, "notes_on_the_results": {"doubts": ["Of the Hf and Zr that could have eight bonds in the tetragonal cell, fewer keep them in r²SCAN (33%) than in r²SCAN+rVV10 (100%). So that cell has distorted there, and part of the difference between the functionals is one of structure.", "In LDA, the Pbcn phase relaxed to a structure nearer to the tetragonal phase. It ended 0.24 Å rms from the pure tetragonal phase, with 0 atoms over 0.7 Å from its sites, and 9% of the way to the monoclinic phase."]}, "run_times": ["one phase's search with PET-MAD, and its r²SCAN+rVV10 relaxations in our DFT code, 5 runs (96 atoms): 172 to 412 s each on 4 vCPUs (AMD EPYC).", "one phase's search with PET-MAD, and its r²SCAN+rVV10 relaxations in our DFT code, 5 runs (96 atoms): 161 to 458 s each on 8 vCPUs (AMD EPYC).", "tighter r²SCAN+rVV10 relaxations of the phases in our DFT code, 7 runs (96 atoms): 58 to 152 s each on 8 vCPUs (AMD EPYC, AMD EPYC 9755, Intel Xeon).", "one phase's r²SCAN+rVV10 relaxations in our DFT code as a clamped film, with starts and steps from PET-MAD, 6 runs (96 atoms): 169 to 938 s each on 8 vCPUs (AMD EPYC, Intel Xeon).", "r²SCAN+rVV10 single points in our DFT code, with a search for lower electronic states and Bader charges (96 atoms): 5,832 s on 8 vCPUs (Intel Xeon).", "the phases, bands and saddle relaxed again in r²SCAN, in our DFT code, with steps from PET-MAD (96 atoms): 3,400 s on 8 vCPUs (Intel Xeon).", "tighter r²SCAN relaxations of the phases in our DFT code (96 atoms): 354 s on 8 vCPUs (AMD EPYC).", "r²SCAN single points in our DFT code, with a search for lower electronic states (96 atoms): 1,509 s on 8 vCPUs (Intel Xeon).", "the phases, bands and saddle relaxed again in PBEsol, in our DFT code, with steps from PET-MAD (96 atoms): 966 s on 8 vCPUs (AMD EPYC).", "tighter PBEsol relaxations of the phases in our DFT code (96 atoms): 481 s on 8 vCPUs (Intel Xeon).", "PBEsol single points in our DFT code, with a search for lower electronic states (96 atoms): 159 s on 8 vCPUs (AMD EPYC).", "the phases, bands and saddle relaxed again in LDA, in our DFT code, with steps from PET-MAD (96 atoms): 1,774 s on 8 vCPUs (Intel Xeon).", "tighter LDA relaxations of the phases in our DFT code (96 atoms): 310 s on 8 vCPUs (Intel Xeon).", "LDA single points in our DFT code, with a search for lower electronic states (96 atoms): 230 s on 8 vCPUs (Intel Xeon).", "HSE06 single points in our DFT code, with a search for lower electronic states (96 atoms): 4,851 s on 16 vCPUs (Intel Xeon)."]}